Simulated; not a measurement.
{"formula": "FePS3", "space_group": "C2/m", "property": "a calculation that gave no result", "of": {"calculation": "a calculation of field gradients", "settings": {"element": "S", "spin_orbit": false}}, "method": {"name": "a calculation of field gradients, for the crystal as relaxed in r²SCAN+rVV10", "program": "dft"}, "notes": ["The remaining notes are on the crystal's structure and ground state.", "r²SCAN's large moments can open a gap in a chalcogenide or pnictide of Fe, Co or Ni that is really a metal, as FeSe is, though a real gap may also be over twice as wide.", "r²SCAN+rVV10 can choose the wrong magnetic order, or give one to a crystal that really has none."], "structure": {"cell": {"a": 5.864, "b": 10.302, "c": 6.697, "beta": 107.3}, "sites": [["Fe", "4g", 0, 0.1762, 0], ["P", "4i", 0.4467, 0, 0.829], ["S", "4i", 0.239, 0, 0.2395], ["S", "8j", 0.2476, 0.3336, 0.2481]], "relaxed_in": "r²SCAN+rVV10", "starting_structure": "a measured one from the Crystallography Open Database"}, "ground_state": {"method": "r²SCAN+rVV10", "program": "dft", "energy_above_hull_meV_per_atom": 6, "magnetic_order": "antiferromagnetic"}, "notes_on_the_results": {"notes": ["The electrons settled in another state when they were calculated again."]}, "run_times": {"this_calculation": ["r²SCAN+rVV10 single point with electric field gradients, 2 runs (20 atoms, 120 k-points, spin-polarised): 49 s each on 16 vCPUs (AMD EPYC)."]}}